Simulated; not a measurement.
{"formula": "TiPtSn", "space_group": "F-43m", "property": "relaxed structure and ground state", "method": {"name": "optB88-vdW", "program": "VASP 6.6.1", "in_general": "The crystal is relaxed with density functional theory in VASP, a plane-wave PAW code, using optB88-vdW, a nonlocal van der Waals functional, with spin. DFT starts from a learned potential's guess (PET-MAD or PET-OMat) where that lies near the starting structure, and from the starting structure too where the guess goes far. A few collinear magnetic orders are tried wherever a moment survives, and the relaxation keeps the starting symmetry unless such an order lowers it. All this is at 0 K, for perfectly ordered crystals, without zero-point energy, spin–orbit coupling or a Hubbard U. VASP gives the energies, forces and stresses, and our own optimiser moves the atoms and the cell, with the stress corrected for the finite cutoff."}, "values": {"volume_Å3_per_atom": 20.07, "density_g_per_cm3": 9.97, "formation_energy_eV_per_atom": -0.829, "band_gap_eV": 0.79, "least_direct_gap_eV": 1.44, "magnetic_order": "none"}, "structure": {"cell": {"a": 6.222}, "sites": [["Ti", "4a", 0, 0, 0], ["Pt", "4c", 0.25, 0.25, 0.25], ["Sn", "4b", 0.5, 0.5, 0.5]], "relaxed_in": "optB88-vdW", "starting_structure": "a measured one from the Crystallography Open Database", "before_relaxation": {"space_group": "F-43m", "cell": {"a": 6.16}, "sites": [["Ti", "4a", 0, 0, 0], ["Pt", "4c", 0.25, 0.25, 0.25], ["Sn", "4b", 0.5, 0.5, 0.5]]}}, "measured": ["Measured at an unlisted temperature: a = 6.160 Å (Palstra et al., Journal of Magnetism and Magnetic Materials 67, 331, 1987; COD 1522660). The relaxed volume is 3.0% larger."], "notes_on_the_results": {"notes": ["Relaxed TiPtSn: space group F-43m, 3 atoms in the primitive cell, 20.07 Å³ per atom, 9.97 g/cm³", "Neighbours: Ti has 4 Pt at 2.69 Å and 6 Sn at 3.11 Å. Pt has 4 Sn at 2.69 Å and 4 Ti at 2.69 Å. Sn has 4 Pt at 2.69 Å and 6 Ti at 3.11 Å.", "Formation energy: −0.829 eV per atom, from hcp Ti (space group P6_3/mmc), fcc Pt (space group Fm-3m) and grey Sn (space group Fd-3m).", "Magnetism: no moments survive from a start with parallel spins.", "Band gap (optB88-vdW): 0.79 eV, indirect, from Γ to X. The least direct gap is 1.44 eV, at a point near k = (0.29, 0.29, 0). Here k is in the reciprocal axes of the conventional cell."]}, "run_times": {"this_calculation": ["VASP, optB88-vdW single point, 3 runs (3 atoms): from 22 s (4×4×4 k-mesh, spin-polarised, light settings) to 31 s (8×8×8 k-mesh) on 16 vCPUs (AMD EPYC), summing to 79 s.", "The learned potential PET-OMat, finite-difference Hessian to precondition DFT's relaxation (3 atoms): 14 s on 4 vCPUs (AMD EPYC).", "VASP, optB88-vdW relaxation (3 atoms, 6×6×6 k-mesh, 3 steps): 39 s on 16 vCPUs (Intel Xeon).", "VASP, optB88-vdW single point with band energies (3 atoms, 7×7×7 k-mesh, bands at 96 k-points): 57 s on 16 vCPUs (AMD EPYC).", "Together these used 48 vCPU-minutes."]}}